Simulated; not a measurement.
{"formula": "Eu2CdAs2", "space_group": "Cmc2_1", "property": "magnetic ground state among collinear orders", "method": {"name": "r²SCAN+rVV10", "program": "dft", "known_error": "On compounds whose moments are Eu's in our tests, it told rightly whether a magnet has a net moment or is an antiferromagnet in 40 of 65, gave a net moment to 25 of the 51 antiferromagnets, and gave moments to all 6 that have no magnetic order. Its competing phases and elements may have used one too. Put on one zero, their energies agreed within 0.13 meV per atom in nine of ten, but about one magnetic run in fifty ended in another state."}, "notes": ["The moments are spins alone, and a site's is that within a sphere whose radius is about 0.4 of its atom's shortest bond.", "A label such as Eu1 counts that element's sites, in the structure's order.", "The polarisation is averaged over about 0.1 eV.", "r²SCAN can make the volume of a compound of divalent Eu 5% too small."], "caution": "Some of these results are doubtful; see the notes after them.", "structure": {"cell": {"a": 4.386, "b": 16.641, "c": 7.298}, "sites": [["Eu", "4a", 0, 0.0332, 0], ["Eu", "4a", 0, 0.2008, 0.341], ["Cd", "4a", 0, 0.4016, 0.1616], ["As", "4a", 0, 0.1787, 0.7628], ["As", "4a", 0, 0.4361, 0.7906]], "relaxed_in": "r²SCAN+rVV10", "starting_structure": "a measured one from the Crystallography Open Database"}, "values": {"magnetic_order": "ferromagnetic", "kind_of_order_is_decided_in_this_method": true, "net_moment_μB_per_formula_unit": 14.0, "magnetisation_T": 1.23, "site_moments_μB": {"Eu1": 6.81, "Eu2": 6.85, "As1": -0.05, "As2": -0.08}, "spin_polarisation_at_fermi_level_percent": 100, "whole_band_gap_of_the_insulating_spin_eV": 1.28, "list_of_orders": [{"order": "parallel spins", "energy_meV_per_magnetic_atom": 0}, {"order": "spins opposed in none of the Eu1–Eu2 pairs at 3.74 Å, none of the Eu1–Eu1 pairs at 3.81 Å, none at 4.39 Å and all of the Eu2–Eu2 pairs at 4.56 Å", "energy_meV_per_magnetic_atom": 9.2}, {"order": "spins opposed in none of the Eu1–Eu2 pairs at 3.74 Å, none of the Eu1–Eu1 pairs at 3.81 Å, all at 4.39 Å and half of the Eu2–Eu2 pairs at 4.56 Å", "energy_meV_per_magnetic_atom": 13.3}, {"order": "spins opposed in all of the Eu1–Eu2 pairs at 3.74 Å, none of the Eu1–Eu1 pairs at 3.81 Å, none at 4.39 Å and all of the Eu2–Eu2 pairs at 4.56 Å", "energy_meV_per_magnetic_atom": 16.2}]}, "ground_state": {"method": "r²SCAN+rVV10", "program": "dft", "energy_above_hull_meV_per_atom": 0}, "notes_on_the_results": {"notes": ["By their coarse meshes of k-points, the list's energies can be several meV off.", "Its volume ends 5% smaller than in the measured structure from which it began, which is beyond the usual error.", "This is the lowest state found from 12 collinear starts. The list's distances and energies, per Eu, are from rougher runs with fewer k-points, on the structure relaxed from parallel spins. With the full k-points, and relaxed only where that promised a gain, the best other state lies 8.9 meV per Eu higher. The list leaves out further states, from +14.0 up.", "It is a half-metal, with its gap in the minority spin. r²SCAN puts europium's filled 4f states too high, which often closes a gap, and then makes its magnetic order and spin polarisation unreliable. In that functional the crystal's electrons nearly fill whole bands, so the real one may well be a semiconductor.", "r²SCAN+rVV10 can choose the wrong magnetic order in a metal."]}}